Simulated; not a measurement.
{"material": "Ag₉In₄ with Zn on 4 of 36 Ag sites and Sb on 5 of 16 In sites", "family": "alloyed compounds of solder joints and wire bonds", "design": {"compound": "Ag9In4", "pad_additive": "Zn", "pad_percent": 10, "solder_additive": "Sb", "solder_percent": 30}, "formula": "Ag32Zn4In11Sb5", "started_from": "a measured structure of the plain compound (Brandon et al., Acta Crystallographica B, 1977; Crystallography Open Database 2105384)", "space_group_of_that_start": "P-43m", "method": "r²SCAN, at 0 K, with the cell and atoms relaxed and without spin–orbit coupling. Most runs of bands are", "check_against_measurements": {"summary": "For plain compounds the change of volume passed its check against diffraction, where differences between two missed by 1.6 percentage points (root mean square, 106 crystals), or 2.1 for those of Fe and Co (19). So did an additive's effect on it in alloys without Fe or Co, missing by 0.8 in 10 series. The heat was compared with calorimetry on 52 crystals, and on 11 additions, whose effects it missed by 3.7 kJ for each mole of atoms, against a bar of 2.5, and the energy above rivals is unchecked.", "properties": {"change of volume": {"bar": "missed, with an error in an additive's effect of 1.01 percentage points in alloys with Fe or Co, the only ones that missed, against a bar of 1 and 1.7 for predicting no change", "least_change_taken_as_resolved": "2.2 percentage points"}, "heat of reaction": {"bar": "missed, with an error in a change of 11 kJ for each mole of atoms, against a bar of 8 and 27 for predicting no change", "least_change_taken_as_resolved": "11.1 kJ/mol of atoms"}}}, "warnings": "The compound is in the lowest of the ordered structures that were tried, which isn't always the one that is known, and it may form only when hot or under pressure. Most measured compounds of Cu, Ni, Fe and Co give out more heat than is calculated, so a positive heat needn't mean that one doesn't form. The rivals are the elements and a list of binary compounds, calculated in the same way, with no solid solutions or ternary compounds. Phonons aren't tested.", "volume_change_on_forming_from_the_solid_elements_percent": -4.74, "heat_of_formation_kJ_per_mole_of_atoms": 0.87, "energy_above_its_rivals_kJ_per_mole_of_atoms": 7.98, "rivals_lowest_mixture_by_shares_of_the_atoms": {"Ag": 0.279, "Ag9In4": 0.375, "AgZn": 0.154, "InSb": 0.192}, "largest_move_of_an_atom_on_relaxing_angstrom": 0.57, "largest_strain_of_the_cells_shape_percent": 1.5, "passes_the_test_of_stability": false, "test_of_stability": "On relaxing, no atom moves by over 0.6 Å and the cell's shape strains by at most 12%. The crystal also lies at most 5 kJ for each mole of atoms above its rivals, or, if the compound without additives already lies above its own rivals, at most 5 kJ more than that.", "volume_cubic_angstrom_per_atom": 19.38, "density_g_per_cm3": 9.203, "structure_before_relaxing": {"cell_angstrom": [[10.0043, 0.0, 0.0], [0.0, 10.0043, 0.0], [0.0, 0.0, 10.0043]], "symbols": ["Zn", "Zn", "Zn", "Zn", "Ag", "Ag", "Ag", "Ag", "Ag", "Ag", "Ag", "Ag", "Ag", "Ag", "Ag", "Ag", "Ag", "Ag", "Ag", "Ag", "Ag", "Ag", "Ag", "Ag", "Ag", "Ag", "Ag", "Ag", "Ag", "Ag", "Ag", "Ag", "Ag", "Ag", "Ag", "Ag", "In", "In", "In", "Sb", "In", "In", "Sb", "In", "In", "In", "Sb", "In", "In", "In", "Sb", "Sb"], "fractional_positions": [[0.105, 0.105, 0.105], [0.105, 0.895, 0.895], [0.895, 0.895, 0.105], [0.895, 0.105, 0.895], [0.338, 0.338, 0.338], [0.338, 0.662, 0.662], [0.662, 0.662, 0.338], [0.662, 0.338, 0.662], [0.818, 0.818, 0.818], [0.818, 0.182, 0.182], [0.182, 0.182, 0.818], [0.182, 0.818, 0.182], [0.354, 0.0, 0.0], [-0.0, 0.646, 0.0], [0.646, 0.0, 0.0], [0.0, 0.354, 0.0], [0.0, 0.0, 0.646], [0.0, 0.0, 0.354], [0.145, 0.5, 0.5], [0.5, 0.855, 0.5], [0.855, 0.5, 0.5], [0.5, 0.145, 0.5], [0.5, 0.5, 0.855], [0.5, 0.5, 0.145], [0.18, 0.18, 0.534], [0.18, 0.82, 0.466], [0.82, 0.82, 0.534], [0.82, 0.18, 0.466], [0.534, 0.18, 0.18], [0.466, 0.18, 0.82], [0.534, 0.82, 0.82], [0.466, 0.82, 0.18], [0.18, 0.534, 0.18], [0.82, 0.466, 0.18], [0.82, 0.534, 0.82], [0.18, 0.466, 0.82], [0.622, 0.622, 0.622], [0.622, 0.378, 0.378], [0.378, 0.378, 0.622], [0.378, 0.622, 0.378], [0.308, 0.308, 0.03], [0.308, 0.692, 0.97], [0.692, 0.692, 0.03], [0.692, 0.308, 0.97], [0.03, 0.308, 0.308], [0.97, 0.308, 0.692], [0.03, 0.692, 0.692], [0.97, 0.692, 0.308], [0.308, 0.03, 0.308], [0.692, 0.97, 0.308], [0.692, 0.03, 0.692], [0.308, 0.97, 0.692]]}, "structure_after_relaxing": {"cell_angstrom": [[10.048, 0.0594, 0.1255], [0.0585, 9.9988, -0.0358], [0.1246, -0.0359, 10.0326]], "symbols": ["Zn", "Zn", "Zn", "Zn", "Ag", "Ag", "Ag", "Ag", "Ag", "Ag", "Ag", "Ag", "Ag", "Ag", "Ag", "Ag", "Ag", "Ag", "Ag", "Ag", "Ag", "Ag", "Ag", "Ag", "Ag", "Ag", "Ag", "Ag", "Ag", "Ag", "Ag", "Ag", "Ag", "Ag", "Ag", "Ag", "In", "In", "In", "Sb", "In", "In", "Sb", "In", "In", "In", "Sb", "In", "In", "In", "Sb", "Sb"], "fractional_positions": [[0.08689, 0.08713, 0.08416], [0.09956, 0.89602, 0.90496], [0.90145, 0.8998, 0.09705], [0.90709, 0.08656, 0.90284], [0.32749, 0.34134, 0.32912], [0.3523, 0.66453, 0.66924], [0.66525, 0.65769, 0.34929], [0.66575, 0.34428, 0.66113], [0.81276, 0.81102, 0.82187], [0.82932, 0.1658, 0.17044], [0.16062, 0.1697, 0.82443], [0.17152, 0.82234, 0.16117], [0.34437, -0.00551, -0.00411], [-0.00753, 0.64331, 0.01044], [0.65144, 0.00022, 0.00312], [-0.00985, 0.34231, -0.00734], [0.00502, 0.001, 0.64325], [-0.0075, -0.00987, 0.33939], [0.13724, 0.50125, 0.50203], [0.51968, 0.8501, 0.50351], [0.85272, 0.49021, 0.48322], [0.47984, 0.13806, 0.48362], [0.48889, 0.47353, 0.85427], [0.5052, 0.47505, 0.13933], [0.14773, 0.21132, 0.52008], [0.15451, 0.80575, 0.47255], [0.84773, 0.79751, 0.52568], [0.85516, 0.20191, 0.47237], [0.52257, 0.16129, 0.19508], [0.46493, 0.17306, 0.80742], [0.52334, 0.86212, 0.79532], [0.47467, 0.86679, 0.2121], [0.20502, 0.52583, 0.14062], [0.80247, 0.46153, 0.17428], [0.79038, 0.52032, 0.86045], [0.20154, 0.46962, 0.84664], [0.64045, 0.63245, 0.6468], [0.62236, 0.36126, 0.37745], [0.37048, 0.37303, 0.61709], [0.36317, 0.63924, 0.35999], [0.30898, 0.2808, 0.03861], [0.354, 0.70469, 0.96784], [0.69289, 0.71475, 0.06683], [0.67632, 0.28751, 0.96816], [0.04201, 0.32157, 0.27771], [0.96329, 0.34238, 0.70638], [0.05739, 0.69293, 0.72765], [0.97248, 0.67053, 0.29693], [0.26987, 0.05294, 0.30196], [0.70771, 0.97673, 0.34008], [0.72466, 0.06003, 0.70428], [0.30438, 0.98601, 0.65319]]}, "unchecked_band_gap_on_the_k_mesh_eV_negative_for_an_overlap": {"r²SCAN": -0.3, "HSE06 (r²SCAN's plus their difference on a coarser mesh)": -0.32}, "additives_sites": "One ordered arrangement, the lowest that the learned potential PET-MAD found on relaxing candidates. It also gave the starting volume.", "run_times": ["search of arrangements with the learned potential PET-MAD (52 atoms): 291 s on 16 vCPUs (Intel Xeon).", "r²SCAN relaxation of the cell (52 atoms): 4,993 s on 16 vCPUs (AMD EPYC).", "r²SCAN relaxation of the cell, 2 runs (52 atoms): 4,676 to 4,865 s each on 60 vCPUs (AMD EPYC).", "r²SCAN bands in the DFT code (52 atoms): 460 s on 60 vCPUs (AMD EPYC).", "r²SCAN bands in the DFT code (52 atoms): 53 s on 16 vCPUs (Intel Xeon).", "HSE06 bands in the DFT code (52 atoms): 1,043 s on 60 vCPUs (AMD EPYC)."]}